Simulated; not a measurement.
{"material": "amorphous Hf₀.₅Y₀.₅O₁.₀₇N₀.₄₆ on GaN", "family": "amorphous insulators on GaN and silicon carbide", "design": {"channel": "GaN", "host": "Y", "guest": "Hf", "share": 0.5, "nitrogen": 0.3}, "what": "one periodic stack of amorphous Hf₀.₅Y₀.₅O₁.₀₇N₀.₄₆ and GaN(0001), with two interfaces", "formula": "Ga120Hf21Y21H18N141O51", "method": "Quenched from the melt with the learned potential PET-MAD, and partly relaxed in r²SCAN with the channel's inner planes held. The barriers use this stack's line-up, HSE06 edges for the channel, and dielectric-dependent PBE0 edges for the vibrating glass. The channel is two mirrored halves, whose backs are capped with hydrogen and face each other across a gap.", "check_against_measurements": {"summary": "Barriers for holes were compared with 18 photoemission values from three groups, mostly of simple oxides on GaN. A change of insulator within one group's values was 0.63 eV off, against 1.03 eV for predicting no change, but among the metal oxides alone it was hardly better than predicting no change. Barriers for electrons failed the same check (1.6 eV off, no better than no change), and oxynitrides, the interface's own dipole and the other properties are unchecked.", "properties": {"barrier for holes": {"bar": "missed, with an error in a change of 0.63 eV, where 0.5 was allowed and predicting no change gives 1.03", "least_change_taken_as_resolved": "0.65 eV"}}, "failed": {"barrier for electrons": "an error in a change of 1.63 eV, against a bar of 0.50 and 1.60 for predicting no change"}}, "known_limit": "Against 12 measured cases on GaN and SiC, ten of this method's conduction edges were within about 0.8 eV, as often high as low. MgO's was about 3 eV too low, and that of an oxide of Al and Ti 1.5 eV too high. So a change in the barrier for electrons between insulators was no better than predicting none.", "caveats": ["By our own rule, a cell is partly crystallised if its cations' strongest Bragg peak is over half a perfect crystal's. Glassy ones have 0.15 to 0.4 of it, and some lie between.", "The hybrid's gaps of these glasses can miss those of real films by about 2 eV either way. Silica's is 9.9 eV against a measured 8.9 (Afanas'ev and Stesmans, 2000), and MgO's barriers on GaN are 2.3 eV for holes and 0.1 for electrons, against a measured 1.2 and 2.8 (Supardan and colleagues, 2019)."], "against_photoemission": "This very pair wasn't compared. In the check's HfO₂ on GaN, the barrier for holes is 0.31 eV above the median of 2 series of measurements (whose values span 1.3 eV). Nitrogen moves the valence edge, and this design may miss by another amount.", "quench_ps": 13.8, "partly_crystallised": false, "strongest_bragg_peak_of_the_cations": 0.29, "barriers_ev": {"electrons": 1.003, "holes": 0.021}, "r2scan_gap_at_one_k_point_ev": 1.542, "largest_force_left_ev_angstrom": 0.063, "structure_from_learned_potential": {"lattice_angstrom": [[9.567, 5.524, 0.0], [-9.567, 5.524, 0.0], [0.0, 0.0, 47.67]], "sites_fractional": [["Ga", 0.9973, 0.4968, 0.5903], ["Ga", 0.1643, 0.8318, 0.5901], ["Ga", 0.9989, 0.0005, 0.5882], ["Ga", 0.1651, 0.3328, 0.5873], ["Ga", 0.3311, 0.6673, 0.5806], ["Ga", 0.3313, 0.1683, 0.5888], ["Ga", 0.5034, 0.5024, 0.5874], ["Ga", 0.6692, 0.8338, 0.5895], ["Ga", 0.4964, 0.9986, 0.5909], ["Ga", 0.6658, 0.3319, 0.5894], ["Ga", 0.8348, 0.6655, 0.59], ["Ga", 0.8305, 0.1651, 0.5872], ["N", 0.1631, 0.6649, 0.5747], ["N", 0.331, 0.0001, 0.5757], ["N", 0.1656, 0.1665, 0.5748], ["N", 0.3344, 0.5005, 0.5748], ["N", 0.5013, 0.834, 0.5757], ["N", 0.4994, 0.3332, 0.5754], ["N", 0.6688, 0.6679, 0.5752], ["N", 0.8311, 0.9987, 0.5746], ["N", 0.6621, 0.1645, 0.5754], ["N", 0.8321, 0.4981, 0.5756], ["N", 0.999, 0.8329, 0.5754], ["N", 0.9993, 0.3337, 0.575], ["Ga", 0.1637, 0.6666, 0.5334], ["Ga", 0.333, 0.9999, 0.5348], ["Ga", 0.1665, 0.1658, 0.5339], ["Ga", 0.3336, 0.4984, 0.533], ["Ga", 0.5028, 0.8361, 0.5337], ["Ga", 0.5002, 0.3325, 0.5342], ["Ga", 0.668, 0.6674, 0.5343], ["Ga", 0.8334, 0.9998, 0.534], ["Ga", 0.6657, 0.1666, 0.5344], ["Ga", 0.8329, 0.4998, 0.5347], ["Ga", 0.9997, 0.8331, 0.5346], ["Ga", 0.9997, 0.3338, 0.5341], ["N", 0.0, 0.5, 0.5207], ["N", 0.1667, 0.8333, 0.5207], ["N", 0.0, 0.0, 0.5207], ["N", 0.1667, 0.3333, 0.5207], ["N", 0.3333, 0.6667, 0.5207], ["N", 0.3333, 0.1667, 0.5207], ["N", 0.5, 0.5, 0.5207], ["N", 0.6667, 0.8333, 0.5207], ["N", 0.5, 0.0, 0.5207], ["N", 0.6667, 0.3333, 0.5207], ["N", 0.8333, 0.6667, 0.5207], ["N", 0.8333, 0.1667, 0.5207], ["Ga", 0.0, 0.5, 0.4796], ["Ga", 0.1667, 0.8333, 0.4796], ["Ga", 0.0, 0.0, 0.4796], ["Ga", 0.1667, 0.3333, 0.4796], ["Ga", 0.3333, 0.6667, 0.4796], ["Ga", 0.3333, 0.1667, 0.4796], ["Ga", 0.5, 0.5, 0.4796], ["Ga", 0.6667, 0.8333, 0.4796], ["Ga", 0.5, 0.0, 0.4796], ["Ga", 0.6667, 0.3333, 0.4796], ["Ga", 0.8333, 0.6667, 0.4796], ["Ga", 0.8333, 0.1667, 0.4796], ["N", 0.1667, 0.6667, 0.4662], ["N", 0.3333, 1.0, 0.4662], ["N", 0.1667, 0.1667, 0.4662], ["N", 0.3333, 0.5, 0.4662], ["N", 0.5, 0.8333, 0.4662], ["N", 0.5, 0.3333, 0.4662], ["N", 0.6667, 0.6667, 0.4662], ["N", 0.8333, 1.0, 0.4662], ["N", 0.6667, 0.1667, 0.4662], ["N", 0.8333, 0.5, 0.4662], ["N", 0.0, 0.8333, 0.4662], ["N", 1.0, 0.3333, 0.4662], ["Ga", 0.1667, 0.6667, 0.4251], ["Ga", 0.3333, 1.0, 0.4251], ["Ga", 0.1667, 0.1667, 0.4251], ["Ga", 0.3333, 0.5, 0.4251], ["Ga", 0.5, 0.8333, 0.4251], ["Ga", 0.5, 0.3333, 0.4251], ["Ga", 0.6667, 0.6667, 0.4251], ["Ga", 0.8333, 1.0, 0.4251], ["Ga", 0.6667, 0.1667, 0.4251], ["Ga", 0.8333, 0.5, 0.4251], ["Ga", 0.0, 0.8333, 0.4251], ["Ga", 1.0, 0.3333, 0.4251], ["N", 0.0, 0.5, 0.4117], ["N", 0.1667, 0.8333, 0.4117], ["N", 0.0, 0.0, 0.4117], ["N", 0.1667, 0.3333, 0.4117], ["N", 0.3333, 0.6667, 0.4117], ["N", 0.3333, 0.1667, 0.4117], ["N", 0.5, 0.5, 0.4117], ["N", 0.6667, 0.8333, 0.4117], ["N", 0.5, 0.0, 0.4117], ["N", 0.6667, 0.3333, 0.4117], ["N", 0.8333, 0.6667, 0.4117], ["N", 0.8333, 0.1667, 0.4117], ["Ga", 0.0, 0.5, 0.3707], ["Ga", 0.1667, 0.8333, 0.3707], ["Ga", 0.0, 0.0, 0.3707], ["Ga", 0.1667, 0.3333, 0.3707], ["Ga", 0.3333, 0.6667, 0.3707], ["Ga", 0.3333, 0.1667, 0.3707], ["Ga", 0.5, 0.5, 0.3707], ["Ga", 0.6667, 0.8333, 0.3707], ["Ga", 0.5, 0.0, 0.3707], ["Ga", 0.6667, 0.3333, 0.3707], ["Ga", 0.8333, 0.6667, 0.3707], ["Ga", 0.8333, 0.1667, 0.3707], ["N", 0.1667, 0.6667, 0.3572], ["N", 0.3333, 1.0, 0.3572], ["N", 0.1667, 0.1667, 0.3572], ["N", 0.3333, 0.5, 0.3572], ["N", 0.5, 0.8333, 0.3572], ["N", 0.5, 0.3333, 0.3572], ["N", 0.6667, 0.6667, 0.3572], ["N", 0.8333, 1.0, 0.3572], ["N", 0.6667, 0.1667, 0.3572], ["N", 0.8333, 0.5, 0.3572], ["N", 0.0, 0.8333, 0.3572], ["N", 1.0, 0.3333, 0.3572], ["H", 0.3333, 1.0, 0.3358], ["H", 0.1667, 0.1667, 0.3358], ["H", 0.3333, 0.5, 0.3358], ["H", 0.5, 0.8333, 0.3358], ["H", 0.6667, 0.6667, 0.3358], ["H", 0.6667, 0.1667, 0.3358], ["H", 0.8333, 0.5, 0.3358], ["H", 0.0, 0.8333, 0.3358], ["H", 1.0, 0.3333, 0.3358], ["Ga", 0.9995, 0.5028, 0.9976], ["Ga", 0.1752, 0.8345, 0.9989], ["Ga", 0.9916, 0.9964, 0.9998], ["Ga", 0.1639, 0.3388, 0.9997], ["Ga", 0.3507, 0.6675, 0.9999], ["Ga", 0.335, 0.174, 0.9994], ["Ga", 0.4972, 0.5159, 0.0021], ["Ga", 0.6493, 0.816, 0.0005], ["Ga", 0.4999, 0.0082, 0.0076], ["Ga", 0.6625, 0.3472, 0.9954], ["Ga", 0.8423, 0.6721, 0.0004], ["Ga", 0.8257, 0.1668, 0.9982], ["N", 0.1738, 0.6637, 0.0118], ["N", 0.3329, 0.007, 0.0139], ["N", 0.162, 0.1677, 0.0119], ["N", 0.3256, 0.4962, 0.0159], ["N", 0.4991, 0.8417, 0.0151], ["N", 0.4982, 0.3433, 0.0127], ["N", 0.6755, 0.6681, 0.0155], ["N", 0.8199, 0.9943, 0.0118], ["N", 0.6652, 0.1782, 0.0124], ["N", 0.8349, 0.5014, 0.0125], ["N", 0.0084, 0.8387, 0.0132], ["N", 0.9934, 0.3321, 0.012], ["Ga", 0.1673, 0.6653, 0.0534], ["Ga", 0.3309, 0.0005, 0.0553], ["Ga", 0.1662, 0.1672, 0.0536], ["Ga", 0.332, 0.499, 0.0558], ["Ga", 0.4997, 0.8328, 0.056], ["Ga", 0.5006, 0.3347, 0.0538], ["Ga", 0.6685, 0.6666, 0.0555], ["Ga", 0.8314, 0.9992, 0.0537], ["Ga", 0.6691, 0.1709, 0.0545], ["Ga", 0.8335, 0.4999, 0.0536], ["Ga", 0.001, 0.8339, 0.0542], ["Ga", 0.9996, 0.3339, 0.0536], ["N", 0.0, 0.5, 0.0679], ["N", 0.1667, 0.8333, 0.0679], ["N", 0.0, 0.0, 0.0679], ["N", 0.1667, 0.3333, 0.0679], ["N", 0.3333, 0.6667, 0.0679], ["N", 0.3333, 0.1667, 0.0679], ["N", 0.5, 0.5, 0.0679], ["N", 0.6667, 0.8333, 0.0679], ["N", 0.5, 0.0, 0.0679], ["N", 0.6667, 0.3333, 0.0679], ["N", 0.8333, 0.6667, 0.0679], ["N", 0.8333, 0.1667, 0.0679], ["Ga", 0.0, 0.5, 0.109], ["Ga", 0.1667, 0.8333, 0.109], ["Ga", 0.0, 0.0, 0.109], ["Ga", 0.1667, 0.3333, 0.109], ["Ga", 0.3333, 0.6667, 0.109], ["Ga", 0.3333, 0.1667, 0.109], ["Ga", 0.5, 0.5, 0.109], ["Ga", 0.6667, 0.8333, 0.109], ["Ga", 0.5, 0.0, 0.109], ["Ga", 0.6667, 0.3333, 0.109], ["Ga", 0.8333, 0.6667, 0.109], ["Ga", 0.8333, 0.1667, 0.109], ["N", 0.1667, 0.6667, 0.1224], ["N", 0.3333, 1.0, 0.1224], ["N", 0.1667, 0.1667, 0.1224], ["N", 0.3333, 0.5, 0.1224], ["N", 0.5, 0.8333, 0.1224], ["N", 0.5, 0.3333, 0.1224], ["N", 0.6667, 0.6667, 0.1224], ["N", 0.8333, 1.0, 0.1224], ["N", 0.6667, 0.1667, 0.1224], ["N", 0.8333, 0.5, 0.1224], ["N", 0.0, 0.8333, 0.1224], ["N", 1.0, 0.3333, 0.1224], ["Ga", 0.1667, 0.6667, 0.1634], ["Ga", 0.3333, 1.0, 0.1634], ["Ga", 0.1667, 0.1667, 0.1634], ["Ga", 0.3333, 0.5, 0.1634], ["Ga", 0.5, 0.8333, 0.1634], ["Ga", 0.5, 0.3333, 0.1634], ["Ga", 0.6667, 0.6667, 0.1634], ["Ga", 0.8333, 1.0, 0.1634], ["Ga", 0.6667, 0.1667, 0.1634], ["Ga", 0.8333, 0.5, 0.1634], ["Ga", 0.0, 0.8333, 0.1634], ["Ga", 1.0, 0.3333, 0.1634], ["N", 0.0, 0.5, 0.1769], ["N", 0.1667, 0.8333, 0.1769], ["N", 0.0, 0.0, 0.1769], ["N", 0.1667, 0.3333, 0.1769], ["N", 0.3333, 0.6667, 0.1769], ["N", 0.3333, 0.1667, 0.1769], ["N", 0.5, 0.5, 0.1769], ["N", 0.6667, 0.8333, 0.1769], ["N", 0.5, 0.0, 0.1769], ["N", 0.6667, 0.3333, 0.1769], ["N", 0.8333, 0.6667, 0.1769], ["N", 0.8333, 0.1667, 0.1769], ["Ga", 0.0, 0.5, 0.2179], ["Ga", 0.1667, 0.8333, 0.2179], ["Ga", 0.0, 0.0, 0.2179], ["Ga", 0.1667, 0.3333, 0.2179], ["Ga", 0.3333, 0.6667, 0.2179], ["Ga", 0.3333, 0.1667, 0.2179], ["Ga", 0.5, 0.5, 0.2179], ["Ga", 0.6667, 0.8333, 0.2179], ["Ga", 0.5, 0.0, 0.2179], ["Ga", 0.6667, 0.3333, 0.2179], ["Ga", 0.8333, 0.6667, 0.2179], ["Ga", 0.8333, 0.1667, 0.2179], ["N", 0.1667, 0.6667, 0.2314], ["N", 0.3333, 1.0, 0.2314], ["N", 0.1667, 0.1667, 0.2314], ["N", 0.3333, 0.5, 0.2314], ["N", 0.5, 0.8333, 0.2314], ["N", 0.5, 0.3333, 0.2314], ["N", 0.6667, 0.6667, 0.2314], ["N", 0.8333, 1.0, 0.2314], ["N", 0.6667, 0.1667, 0.2314], ["N", 0.8333, 0.5, 0.2314], ["N", 0.0, 0.8333, 0.2314], ["N", 1.0, 0.3333, 0.2314], ["H", 0.3333, 1.0, 0.2528], ["H", 0.1667, 0.1667, 0.2528], ["H", 0.3333, 0.5, 0.2528], ["H", 0.5, 0.8333, 0.2528], ["H", 0.6667, 0.6667, 0.2528], ["H", 0.6667, 0.1667, 0.2528], ["H", 0.8333, 0.5, 0.2528], ["H", 0.0, 0.8333, 0.2528], ["H", 1.0, 0.3333, 0.2528], ["Y", 0.1578, 0.179, 0.9422], ["Y", 0.8401, 0.7748, 0.883], ["O", 0.66, 0.3331, 0.6292], ["O", 0.6696, 0.0127, 0.7418], ["Y", 0.42, 0.6866, 0.7591], ["O", 0.5049, 0.4968, 0.6268], ["O", 0.6546, 0.4131, 0.7286], ["O", 0.794, 0.8651, 0.7308], ["Hf", 0.9531, 0.2327, 0.8807], ["Y", 0.9993, 0.1974, 0.6516], ["Y", 0.5463, 0.758, 0.827], ["O", 0.3715, 0.291, 0.8421], ["Y", 0.2622, 0.4069, 0.7141], ["Hf", 0.3859, 0.1408, 0.8241], ["Hf", 0.4628, 0.2408, 0.7123], ["N", 0.6178, 0.9495, 0.6853], ["N", 0.3496, 0.0345, 0.6888], ["O", 0.9732, 0.0094, 0.9616], ["Y", 0.5187, 0.7464, 0.6616], ["O", 0.6192, 0.1983, 0.6994], ["O", 0.9168, 0.0087, 0.6807], ["O", 0.3578, 0.6323, 0.8029], ["N", 0.5795, 0.1634, 0.8155], ["O", 0.7058, 0.466, 0.8332], ["Hf", 0.7976, 0.3806, 0.7078], ["O", 0.0005, 0.1171, 0.907], ["N", 0.0493, 0.3874, 0.7992], ["N", 0.695, 0.7252, 0.7903], ["O", 0.0058, 0.5099, 0.6283], ["N", 0.5898, 0.2603, 0.8944], ["Y", 0.8044, 0.3319, 0.9324], ["O", 0.9212, 0.0631, 0.7886], ["Hf", 0.2561, 0.9868, 0.7604], ["O", 0.8288, 0.1686, 0.6256], ["O", 0.5071, 0.8819, 0.8604], ["N", 0.4603, 0.083, 0.7491], ["N", 0.4844, 0.9889, 0.6303], ["N", 0.2852, 0.9834, 0.8522], ["N", 0.0181, 0.4036, 0.9035], ["Hf", 0.8046, 0.0479, 0.7086], ["O", 0.2932, 0.2082, 0.9065], ["Y", 0.1134, 0.0078, 0.7002], ["Hf", 0.1189, 0.8381, 0.8212], ["Hf", 0.3073, 0.8247, 0.8705], ["N", 0.4956, 0.3767, 0.6805], ["N", 0.2139, 0.0495, 0.7979], ["O", 0.8174, 0.5104, 0.6784], ["Y", 0.8177, 0.3743, 0.8123], ["O", 0.1173, 0.6414, 0.687], ["O", 0.8511, 0.3002, 0.853], ["Y", 0.0361, 0.7508, 0.9342], ["Y", 0.9998, 0.5541, 0.8745], ["N", 0.9558, 0.8345, 0.8401], ["O", 0.7855, 0.2711, 0.7694], ["Hf", 0.4871, 0.9813, 0.7115], ["O", 0.3428, 0.5234, 0.6737], ["O", 0.1838, 0.2328, 0.6804], ["O", 0.9938, 0.2126, 0.7322], ["Hf", 0.3224, 0.0015, 0.6457], ["Y", 0.5595, 0.4283, 0.868], ["Hf", 0.9963, 0.3565, 0.7573], ["Y", 0.6755, 0.6233, 0.719], ["O", 0.0592, 0.1833, 0.8518], ["N", 0.1818, 0.6938, 0.8411], ["O", 0.3279, 0.175, 0.6287], ["N", 0.5034, 0.6657, 0.9733], ["O", 0.7186, 0.7985, 0.9164], ["N", 0.164, 0.8253, 0.6293], ["Y", 0.1024, 0.2067, 0.8091], ["Y", 0.6451, 0.6206, 0.9437], ["O", 0.6531, 0.6632, 0.8515], ["O", 0.3382, 0.1775, 0.9607], ["N", 0.8348, 0.6621, 0.6299], ["N", 0.1954, 0.5285, 0.7465], ["O", 0.1806, 0.3343, 0.6257], ["O", 0.8614, 0.2404, 0.6864], ["Hf", 0.6055, 0.0945, 0.7768], ["O", 0.8488, 0.6921, 0.9619], ["O", 0.763, 0.1188, 0.8985], ["O", 0.2051, 0.827, 0.962], ["O", 0.5203, 0.4676, 0.9125], ["Hf", 0.1571, 0.6042, 0.8021], ["N", 0.1863, 0.7046, 0.9026], ["Y", 0.155, 0.0743, 0.876], ["O", 0.9813, 0.0077, 0.6269], ["Hf", 0.6617, 0.491, 0.6506], ["O", 0.5905, 0.9077, 0.7901], ["O", 0.7992, 0.1659, 0.9596], ["O", 0.6736, 0.8239, 0.6284], ["Hf", 0.797, 0.6649, 0.8185], ["O", 0.4701, 0.5618, 0.732], ["Hf", 0.1426, 0.6749, 0.7264], ["Y", 0.6286, 0.1298, 0.8655], ["O", 0.1188, 0.8527, 0.732], ["O", 0.9935, 0.5092, 0.9576], ["Hf", 0.0184, 0.6623, 0.6523], ["O", 0.994, 0.8196, 0.675], ["N", 0.9634, 0.624, 0.8055], ["O", 0.3591, 0.7903, 0.726], ["O", 0.8576, 0.5985, 0.8978], ["Hf", 0.3383, 0.3575, 0.6524], ["Y", 0.6688, 0.1506, 0.653], ["Hf", 0.7633, 0.909, 0.7709], ["O", 0.9477, 0.4936, 0.7353], ["Hf", 0.4845, 0.2816, 0.9275], ["O", 0.1839, 0.3711, 0.9607], ["Hf", 0.853, 0.8373, 0.6505], ["Y", 0.1752, 0.5397, 0.9342], ["N", 0.6463, 0.3653, 0.9564], ["Y", 0.8127, 0.0061, 0.9333], ["O", 0.0436, 0.8982, 0.9031], ["O", 0.2717, 0.1685, 0.7324], ["O", 0.6768, 0.6875, 0.6753], ["O", 0.2286, 0.8043, 0.7804]]}, "structure_after_r2scan": {"lattice_angstrom": [[9.567, 5.524, 0.0], [-9.567, 5.524, 0.0], [0.0, 0.0, 47.67]], "sites_fractional": [["Ga", 0.997, 0.4949, 0.5904], ["Ga", 0.1624, 0.8288, 0.5902], ["Ga", 0.9981, 0.9982, 0.5885], ["Ga", 0.1634, 0.3304, 0.5879], ["Ga", 0.3303, 0.666, 0.581], ["Ga", 0.3305, 0.1665, 0.5883], ["Ga", 0.5029, 0.5008, 0.5878], ["Ga", 0.6691, 0.8314, 0.5896], ["Ga", 0.4955, 0.9974, 0.5905], ["Ga", 0.665, 0.3303, 0.5889], ["Ga", 0.8341, 0.6626, 0.5901], ["Ga", 0.8308, 0.1637, 0.5875], ["N", 0.1624, 0.6629, 0.5746], ["N", 0.3295, 0.9981, 0.5755], ["N", 0.1643, 0.1648, 0.5747], ["N", 0.3334, 0.4987, 0.5752], ["N", 0.5012, 0.8324, 0.5757], ["N", 0.4987, 0.3322, 0.5752], ["N", 0.668, 0.6655, 0.5751], ["N", 0.8308, 0.9972, 0.5747], ["N", 0.6628, 0.1634, 0.5753], ["N", 0.8319, 0.496, 0.5754], ["N", 0.9979, 0.831, 0.5754], ["N", 0.9988, 0.3318, 0.575], ["Ga", 0.1636, 0.6664, 0.5335], ["Ga", 0.3326, 0.9996, 0.5347], ["Ga", 0.1661, 0.1656, 0.5341], ["Ga", 0.3335, 0.4981, 0.5333], ["Ga", 0.5028, 0.8359, 0.5338], ["Ga", 0.5002, 0.3326, 0.5343], ["Ga", 0.668, 0.6671, 0.5344], ["Ga", 0.8334, 0.9997, 0.5342], ["Ga", 0.666, 0.1666, 0.5345], ["Ga", 0.833, 0.4997, 0.5347], ["Ga", 0.9995, 0.8329, 0.5347], ["Ga", 0.9996, 0.3336, 0.5343], ["N", 0.0, 0.5, 0.5207], ["N", 0.1667, 0.8333, 0.5207], ["N", 0.0, 0.0, 0.5207], ["N", 0.1667, 0.3333, 0.5207], ["N", 0.3333, 0.6667, 0.5207], ["N", 0.3333, 0.1667, 0.5207], ["N", 0.5, 0.5, 0.5207], ["N", 0.6667, 0.8333, 0.5207], ["N", 0.5, 0.0, 0.5207], ["N", 0.6667, 0.3333, 0.5207], ["N", 0.8333, 0.6667, 0.5207], ["N", 0.8333, 0.1667, 0.5207], ["Ga", 0.0, 0.5, 0.4796], ["Ga", 0.1667, 0.8333, 0.4796], ["Ga", 0.0, 0.0, 0.4796], ["Ga", 0.1667, 0.3333, 0.4796], ["Ga", 0.3333, 0.6667, 0.4796], ["Ga", 0.3333, 0.1667, 0.4796], ["Ga", 0.5, 0.5, 0.4796], ["Ga", 0.6667, 0.8333, 0.4796], ["Ga", 0.5, 0.0, 0.4796], ["Ga", 0.6667, 0.3333, 0.4796], ["Ga", 0.8333, 0.6667, 0.4796], ["Ga", 0.8333, 0.1667, 0.4796], ["N", 0.1667, 0.6667, 0.4662], ["N", 0.3333, 1.0, 0.4662], ["N", 0.1667, 0.1667, 0.4662], ["N", 0.3333, 0.5, 0.4662], ["N", 0.5, 0.8333, 0.4662], ["N", 0.5, 0.3333, 0.4662], ["N", 0.6667, 0.6667, 0.4662], ["N", 0.8333, 1.0, 0.4662], ["N", 0.6667, 0.1667, 0.4662], ["N", 0.8333, 0.5, 0.4662], ["N", 0.0, 0.8333, 0.4662], ["N", 1.0, 0.3333, 0.4662], ["Ga", 0.1667, 0.6667, 0.4251], ["Ga", 0.3333, 1.0, 0.4251], ["Ga", 0.1667, 0.1667, 0.4251], ["Ga", 0.3333, 0.5, 0.4251], ["Ga", 0.5, 0.8333, 0.4251], ["Ga", 0.5, 0.3333, 0.4251], ["Ga", 0.6667, 0.6667, 0.4251], ["Ga", 0.8333, 1.0, 0.4251], ["Ga", 0.6667, 0.1667, 0.4251], ["Ga", 0.8333, 0.5, 0.4251], ["Ga", 0.0, 0.8333, 0.4251], ["Ga", 1.0, 0.3333, 0.4251], ["N", 0.0, 0.5, 0.4117], ["N", 0.1667, 0.8333, 0.4117], ["N", 0.0, 0.0, 0.4117], ["N", 0.1667, 0.3333, 0.4117], ["N", 0.3333, 0.6667, 0.4117], ["N", 0.3333, 0.1667, 0.4117], ["N", 0.5, 0.5, 0.4117], ["N", 0.6667, 0.8333, 0.4117], ["N", 0.5, 0.0, 0.4117], ["N", 0.6667, 0.3333, 0.4117], ["N", 0.8333, 0.6667, 0.4117], ["N", 0.8333, 0.1667, 0.4117], ["Ga", 0.0, 0.5, 0.3707], ["Ga", 0.1667, 0.8333, 0.3707], ["Ga", 0.0, 0.0, 0.3707], ["Ga", 0.1667, 0.3333, 0.3707], ["Ga", 0.3333, 0.6667, 0.3707], ["Ga", 0.3333, 0.1667, 0.3707], ["Ga", 0.5, 0.5, 0.3707], ["Ga", 0.6667, 0.8333, 0.3707], ["Ga", 0.5, 0.0, 0.3707], ["Ga", 0.6667, 0.3333, 0.3707], ["Ga", 0.8333, 0.6667, 0.3707], ["Ga", 0.8333, 0.1667, 0.3707], ["N", 0.1667, 0.6667, 0.3572], ["N", 0.3333, 1.0, 0.3572], ["N", 0.1667, 0.1667, 0.3572], ["N", 0.3333, 0.5, 0.3572], ["N", 0.5, 0.8333, 0.3572], ["N", 0.5, 0.3333, 0.3572], ["N", 0.6667, 0.6667, 0.3572], ["N", 0.8333, 1.0, 0.3572], ["N", 0.6667, 0.1667, 0.3572], ["N", 0.8333, 0.5, 0.3572], ["N", 0.0, 0.8333, 0.3572], ["N", 1.0, 0.3333, 0.3572], ["H", 0.3333, 1.0, 0.3358], ["H", 0.1667, 0.1667, 0.3358], ["H", 0.3333, 0.5, 0.3358], ["H", 0.5, 0.8333, 0.3358], ["H", 0.6667, 0.6667, 0.3358], ["H", 0.6667, 0.1667, 0.3358], ["H", 0.8333, 0.5, 0.3358], ["H", 0.0, 0.8333, 0.3358], ["H", 1.0, 0.3333, 0.3358], ["Ga", 0.0013, 0.5023, 0.9971], ["Ga", 0.1749, 0.8348, 0.9988], ["Ga", 0.9978, 0.9971, 1.0], ["Ga", 0.1671, 0.3408, 0.9994], ["Ga", 0.354, 0.6664, 0.9991], ["Ga", 0.3399, 0.1751, 0.0009], ["Ga", 0.5007, 0.5157, 0.0022], ["Ga", 0.6519, 0.8141, 0.0001], ["Ga", 0.5021, 0.0072, 0.0074], ["Ga", 0.667, 0.345, 0.9959], ["Ga", 0.8422, 0.6716, 0.0004], ["Ga", 0.8285, 0.1629, 0.9977], ["N", 0.1764, 0.6643, 0.0112], ["N", 0.335, 0.0055, 0.0142], ["N", 0.166, 0.17, 0.0123], ["N", 0.3288, 0.4968, 0.016], ["N", 0.5017, 0.8407, 0.0148], ["N", 0.5037, 0.345, 0.0133], ["N", 0.6774, 0.668, 0.016], ["N", 0.8243, 0.9926, 0.0116], ["N", 0.6691, 0.1757, 0.0126], ["N", 0.8385, 0.5026, 0.0126], ["N", 0.009, 0.8374, 0.0136], ["N", 0.9952, 0.3313, 0.0117], ["Ga", 0.1678, 0.6653, 0.0529], ["Ga", 0.3312, 0.0001, 0.0552], ["Ga", 0.1665, 0.1677, 0.0537], ["Ga", 0.3322, 0.499, 0.0556], ["Ga", 0.4999, 0.8326, 0.0557], ["Ga", 0.5016, 0.3356, 0.054], ["Ga", 0.6687, 0.6666, 0.0556], ["Ga", 0.8316, 0.9987, 0.0534], ["Ga", 0.6696, 0.1707, 0.0543], ["Ga", 0.8341, 0.5003, 0.0534], ["Ga", 0.0008, 0.8336, 0.0541], ["Ga", 0.9996, 0.3338, 0.0532], ["N", 0.0, 0.5, 0.0679], ["N", 0.1667, 0.8333, 0.0679], ["N", 0.0, 0.0, 0.0679], ["N", 0.1667, 0.3333, 0.0679], ["N", 0.3333, 0.6667, 0.0679], ["N", 0.3333, 0.1667, 0.0679], ["N", 0.5, 0.5, 0.0679], ["N", 0.6667, 0.8333, 0.0679], ["N", 0.5, 0.0, 0.0679], ["N", 0.6667, 0.3333, 0.0679], ["N", 0.8333, 0.6667, 0.0679], ["N", 0.8333, 0.1667, 0.0679], ["Ga", 0.0, 0.5, 0.109], ["Ga", 0.1667, 0.8333, 0.109], ["Ga", 0.0, 0.0, 0.109], ["Ga", 0.1667, 0.3333, 0.109], ["Ga", 0.3333, 0.6667, 0.109], ["Ga", 0.3333, 0.1667, 0.109], ["Ga", 0.5, 0.5, 0.109], ["Ga", 0.6667, 0.8333, 0.109], ["Ga", 0.5, 0.0, 0.109], ["Ga", 0.6667, 0.3333, 0.109], ["Ga", 0.8333, 0.6667, 0.109], ["Ga", 0.8333, 0.1667, 0.109], ["N", 0.1667, 0.6667, 0.1224], ["N", 0.3333, 1.0, 0.1224], ["N", 0.1667, 0.1667, 0.1224], ["N", 0.3333, 0.5, 0.1224], ["N", 0.5, 0.8333, 0.1224], ["N", 0.5, 0.3333, 0.1224], ["N", 0.6667, 0.6667, 0.1224], ["N", 0.8333, 1.0, 0.1224], ["N", 0.6667, 0.1667, 0.1224], ["N", 0.8333, 0.5, 0.1224], ["N", 0.0, 0.8333, 0.1224], ["N", 1.0, 0.3333, 0.1224], ["Ga", 0.1667, 0.6667, 0.1634], ["Ga", 0.3333, 1.0, 0.1634], ["Ga", 0.1667, 0.1667, 0.1634], ["Ga", 0.3333, 0.5, 0.1634], ["Ga", 0.5, 0.8333, 0.1634], ["Ga", 0.5, 0.3333, 0.1634], ["Ga", 0.6667, 0.6667, 0.1634], ["Ga", 0.8333, 1.0, 0.1634], ["Ga", 0.6667, 0.1667, 0.1634], ["Ga", 0.8333, 0.5, 0.1634], ["Ga", 0.0, 0.8333, 0.1634], ["Ga", 1.0, 0.3333, 0.1634], ["N", 0.0, 0.5, 0.1769], ["N", 0.1667, 0.8333, 0.1769], ["N", 0.0, 0.0, 0.1769], ["N", 0.1667, 0.3333, 0.1769], ["N", 0.3333, 0.6667, 0.1769], ["N", 0.3333, 0.1667, 0.1769], ["N", 0.5, 0.5, 0.1769], ["N", 0.6667, 0.8333, 0.1769], ["N", 0.5, 0.0, 0.1769], ["N", 0.6667, 0.3333, 0.1769], ["N", 0.8333, 0.6667, 0.1769], ["N", 0.8333, 0.1667, 0.1769], ["Ga", 0.0, 0.5, 0.2179], ["Ga", 0.1667, 0.8333, 0.2179], ["Ga", 0.0, 0.0, 0.2179], ["Ga", 0.1667, 0.3333, 0.2179], ["Ga", 0.3333, 0.6667, 0.2179], ["Ga", 0.3333, 0.1667, 0.2179], ["Ga", 0.5, 0.5, 0.2179], ["Ga", 0.6667, 0.8333, 0.2179], ["Ga", 0.5, 0.0, 0.2179], ["Ga", 0.6667, 0.3333, 0.2179], ["Ga", 0.8333, 0.6667, 0.2179], ["Ga", 0.8333, 0.1667, 0.2179], ["N", 0.1667, 0.6667, 0.2314], ["N", 0.3333, 1.0, 0.2314], ["N", 0.1667, 0.1667, 0.2314], ["N", 0.3333, 0.5, 0.2314], ["N", 0.5, 0.8333, 0.2314], ["N", 0.5, 0.3333, 0.2314], ["N", 0.6667, 0.6667, 0.2314], ["N", 0.8333, 1.0, 0.2314], ["N", 0.6667, 0.1667, 0.2314], ["N", 0.8333, 0.5, 0.2314], ["N", 0.0, 0.8333, 0.2314], ["N", 1.0, 0.3333, 0.2314], ["H", 0.3333, 1.0, 0.2528], ["H", 0.1667, 0.1667, 0.2528], ["H", 0.3333, 0.5, 0.2528], ["H", 0.5, 0.8333, 0.2528], ["H", 0.6667, 0.6667, 0.2528], ["H", 0.6667, 0.1667, 0.2528], ["H", 0.8333, 0.5, 0.2528], ["H", 0.0, 0.8333, 0.2528], ["H", 1.0, 0.3333, 0.2528], ["Y", 0.1769, 0.1853, 0.9432], ["Y", 0.8275, 0.7718, 0.8803], ["O", 0.6554, 0.327, 0.6283], ["O", 0.6612, 0.0011, 0.7398], ["Y", 0.4152, 0.686, 0.7595], ["O", 0.5026, 0.4954, 0.6272], ["O", 0.6513, 0.3986, 0.728], ["O", 0.7758, 0.8418, 0.7293], ["Hf", 0.9624, 0.2284, 0.8791], ["Y", 0.9958, 0.1881, 0.653], ["Y", 0.5479, 0.7398, 0.826], ["O", 0.4096, 0.2919, 0.8463], ["Y", 0.2614, 0.3773, 0.7153], ["Hf", 0.3951, 0.1381, 0.8251], ["Hf", 0.4632, 0.2329, 0.7113], ["N", 0.5987, 0.925, 0.6834], ["N", 0.3383, 0.0229, 0.6881], ["O", 0.9946, 0.0108, 0.9617], ["Y", 0.5087, 0.7176, 0.6603], ["O", 0.6117, 0.1835, 0.697], ["O", 0.9127, 0.9958, 0.6806], ["O", 0.3586, 0.6244, 0.8033], ["N", 0.584, 0.1564, 0.814], ["O", 0.7681, 0.476, 0.8405], ["Hf", 0.7926, 0.3625, 0.7075], ["O", 0.0323, 0.143, 0.9081], ["N", 0.0415, 0.375, 0.8], ["N", 0.6973, 0.7136, 0.7902], ["O", 0.0068, 0.5047, 0.6282], ["N", 0.6134, 0.247, 0.8972], ["Y", 0.8044, 0.3134, 0.932], ["O", 0.9144, 0.0465, 0.7872], ["Hf", 0.2594, 0.9947, 0.7615], ["O", 0.8298, 0.1647, 0.6259], ["O", 0.5033, 0.8606, 0.8597], ["N", 0.4603, 0.0796, 0.7474], ["N", 0.4817, 0.9909, 0.6295], ["N", 0.2893, 0.9734, 0.852], ["N", 0.0045, 0.4003, 0.9009], ["Hf", 0.7728, 0.0092, 0.7057], ["O", 0.3005, 0.1689, 0.9092], ["Y", 0.1096, 0.9968, 0.7003], ["Hf", 0.1287, 0.8334, 0.82], ["Hf", 0.3027, 0.8096, 0.8697], ["N", 0.4944, 0.372, 0.6802], ["N", 0.2237, 0.0653, 0.7986], ["O", 0.8144, 0.4885, 0.677], ["Y", 0.8194, 0.3511, 0.8123], ["O", 0.1176, 0.6421, 0.6879], ["O", 0.8414, 0.2544, 0.8498], ["Y", 0.0275, 0.7513, 0.9333], ["Y", 0.9824, 0.5534, 0.8731], ["N", 0.957, 0.8182, 0.8388], ["O", 0.7848, 0.2582, 0.767], ["Hf", 0.4725, 0.9686, 0.7103], ["O", 0.3355, 0.5078, 0.6738], ["O", 0.1819, 0.2169, 0.6795], ["O", 0.0596, 0.252, 0.7357], ["Hf", 0.3174, 0.997, 0.6449], ["Y", 0.5966, 0.4269, 0.8709], ["Hf", 0.0005, 0.3602, 0.7575], ["Y", 0.6618, 0.6048, 0.7196], ["O", 0.0737, 0.177, 0.8513], ["N", 0.1721, 0.6832, 0.8408], ["O", 0.3246, 0.1701, 0.6278], ["N", 0.5083, 0.663, 0.9733], ["O", 0.7128, 0.792, 0.9158], ["N", 0.1614, 0.8186, 0.6293], ["Y", 0.0958, 0.1914, 0.8075], ["Y", 0.6415, 0.6131, 0.942], ["O", 0.6524, 0.6412, 0.8496], ["O", 0.3525, 0.1841, 0.963], ["N", 0.8334, 0.6545, 0.6299], ["N", 0.1845, 0.5551, 0.7549], ["O", 0.1749, 0.327, 0.6261], ["O", 0.8547, 0.2162, 0.6889], ["Hf", 0.6035, 0.0841, 0.7752], ["O", 0.8423, 0.6911, 0.9622], ["O", 0.777, 0.0947, 0.8965], ["O", 0.1934, 0.8344, 0.9617], ["O", 0.518, 0.4438, 0.9133], ["Hf", 0.1546, 0.5901, 0.8004], ["N", 0.1712, 0.7011, 0.9019], ["Y", 0.1608, 0.0653, 0.877], ["O", 0.9792, 0.0005, 0.6271], ["Hf", 0.6626, 0.4849, 0.6508], ["O", 0.5865, 0.8933, 0.7884], ["O", 0.8043, 0.1481, 0.959], ["O", 0.6721, 0.8158, 0.6282], ["Hf", 0.8105, 0.6537, 0.817], ["O", 0.4594, 0.5506, 0.7334], ["Hf", 0.1327, 0.6769, 0.728], ["Y", 0.6318, 0.1044, 0.8664], ["O", 0.1136, 0.8553, 0.7342], ["O", 0.993, 0.5042, 0.9574], ["Hf", 0.0189, 0.6542, 0.6531], ["O", 0.9883, 0.8071, 0.6754], ["N", 0.9739, 0.6243, 0.8001], ["O", 0.3482, 0.7818, 0.7254], ["O", 0.8362, 0.5963, 0.8975], ["Hf", 0.3345, 0.3482, 0.6521], ["Y", 0.6654, 0.1462, 0.6518], ["Hf", 0.7568, 0.891, 0.7701], ["O", 0.9464, 0.485, 0.7324], ["Hf", 0.4936, 0.2641, 0.9285], ["O", 0.1897, 0.3763, 0.9606], ["Hf", 0.8503, 0.8286, 0.6505], ["Y", 0.1636, 0.532, 0.9316], ["N", 0.6552, 0.3531, 0.9571], ["Y", 0.837, 0.0007, 0.932], ["O", 0.0189, 0.8955, 0.9032], ["O", 0.2771, 0.1737, 0.7311], ["O", 0.6744, 0.675, 0.6751], ["O", 0.2457, 0.8292, 0.7829]]}, "definitions": "The barrier for holes is the channel's valence edge less the insulator's, and that for electrons is the insulator's conduction edge less the channel's. By our own rule, the glass's valence edge passes over one filled level for every 20 anions, which in oxides usually puts it 0.2 to 0.7 eV under the highest, and with nitrogen can put it further. Its conduction edge passes over up to as many empty levels that are spread over fewer than ten atoms.", "run_times": ["r²SCAN and HSE06 on the channel's crystal (4 atoms): 11 s on 16 vCPUs (Intel Xeon).", "melt, quench and vibrations of the glass with PET-MAD, 6 runs (101 atoms): 1,711 to 2,421 s each on 4 vCPUs (AMD EPYC).", "r²SCAN relaxation of the glass in the DFT code, 6 runs (101 atoms): 161 to 929 s each on 16 vCPUs (AMD EPYC, Intel Xeon).", "levels of the glass in the DFT code, once with HSE06 and twice with dielectric-dependent PBE0, 6 runs (101 atoms): 604 to 1,437 s each on 16 vCPUs (AMD EPYC, Intel Xeon).", "melt and quench of the insulator on the channel with PET-MAD, 10 runs (282 atoms): 1,095 to 2,235 s each on 16 vCPUs (AMD EPYC, Intel Xeon).", "r²SCAN relaxation of the stack in the DFT code, 10 runs (372 atoms): 443 to 841 s each on 16 vCPUs (AMD EPYC, Intel Xeon)."]}